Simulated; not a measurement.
{"formula": "Ba2PtGaO6", "space_group": "R-3m", "property": "phonon spectrum", "method": {"name": "harmonic phonons by finite displacements in r²SCAN", "program": "Our DFT code for the forces and phonopy 4.13 for the interpolation, with our own scripts for the force constants and sums", "known_error": "In our tests of r²SCAN, 11 of 136 crystals with a measured structure had an imaginary mode, and in 7 crystals whose lowest mode was at 20i to 73i cm⁻¹, VASP's lay within 9 cm⁻¹ of it."}, "notes": ["The force constants are from frozen waves at 4 distinct wavevectors, on a superlattice that is at least 11 Å across. The softest waves were calculated again with more k-points.", "The electrons are smeared by 0.15 eV, which weakens any anomaly that comes from the Fermi surface.", "The zone's boundary is listed only where a wave doubles the cell.", "The k-points can move a metal's low modes far: in our tests a denser mesh raised one by half in one metal, and made a large imaginary one real in another.", "The spectrum is that of this magnetic state, and weak moments that the real metal lacks could hide an instability.", "The dispersion's lines are in the reciprocal axes of the conventional cell, and run from Γ up to the wave that doubles the primitive cell. A point with * is interpolated, which is least sure for the lowest branches, and can make a real mode imaginary.", "A negative frequency is an imaginary one.", "Wavevectors q are in the reciprocal axes of the conventional cell.", "The values leave out spin–orbit coupling.", "The remaining notes are on the crystal's structure and ground state.", "Without a U, r²SCAN can turn an insulating oxide or halide with moments into a metal.", "The magnetic orders were compared without spin–orbit coupling, which is strong on Pt, and can change which is lowest.", "r²SCAN can give a metal moments that are too large, or that the real one lacks, and can choose the wrong order."], "caution": "Some of these results are doubtful; see the notes after them.", "structure": {"cell": {"a": 5.738, "c": 28.661}, "sites": [["Ba", "6c", 0, 0, 0.1273], ["Ba", "6c", 0, 0, 0.2864], ["Pt", "3a", 0, 0, 0], ["Pt", "3b", 0, 0, 0.5], ["Ga", "6c", 0, 0, 0.4069], ["O", "18h", 0.1519, 0.8481, 0.4552], ["O", "18h", 0.1639, 0.8361, 0.04]], "relaxed_in": "r²SCAN", "starting_structure": "a calculated one from the Alexandria database"}, "values": {"has_imaginary_modes": null, "most_imaginary_frequency_cm-1": null, "most_imaginary_at": null, "highest_frequency_cm-1": null, "optical_frequencies_at_gamma_cm-1": null, "frequencies_at_zone_boundary_cm-1": null, "dispersion_cm-1": null, "density_of_states": null, "mean_frequency_cm-1": null, "zero_point_energy_meV_per_atom": null, "vibrational_entropy_J_per_K_mol_atoms": null, "isochoric_heat_capacity_J_per_K_mol_atoms": null}, "ground_state": {"method": "r²SCAN", "program": "our DFT code", "energy_above_hull_meV_per_atom": 40, "magnetic_order": "ferromagnetic"}, "notes_on_the_results": {"notes": ["There are imaginary modes at 1 of the 4 wavevectors that were calculated. The lowest calculated mode is 22i cm⁻¹ at Γ. It has 84% of its kinetic energy on O and 13% on Ba. O moves furthest. So in r²SCAN the crystal would distort at 0 K, but that functional can invent such a mode in a magnetic metal. In our test it gave a stable ferromagnet (hcp Co) a mode of about 250i cm⁻¹ in two codes, where PBEsol has a real one at 266 cm⁻¹. Only one calculated wavevector has an imaginary mode, and a large one, as in that test. So it may well be invented, and no number here counts as a value.", "The sums over the modes don't count as values, since they need every mode to be real. With every imaginary mode taken as a real one of the same size, the sums over the zone give a mean frequency of 282 cm⁻¹, a zero-point energy of 52.4 meV per atom, and at 298 K an entropy of 25.7 and a heat capacity of 20.7 J/(K·mol of atoms). The lowest gap in the spectrum runs from 405 to 442 cm⁻¹.", "It's calculated as a metal, without LO–TO splitting, so if the real crystal has a gap, the top of each band of modes may be too low.", "The forces are those of its calculated ferromagnetic order at 0 K.", "The remaining notes are on the crystal's structure and ground state.", "The Pt ions lie on a symmetry axis and, by a rough count from the net moment, may have their d level partly filled. Uniform strains that split it led to no clearly lower state, but no run started from a Jahn–Teller distortion that alternates from ion to ion. So r²SCAN could have missed a gap that needs such a distortion, or an order of the orbitals or charges."]}, "run_times": {"this_property": ["Our DFT code, r²SCAN single point, 96 runs (spin-polarised): from 20 s (20 atoms, 200 k-points) to 6.8 min (40 atoms, 100 k-points) on 16 vCPUs, summing to 3.8 h.", "phonopy, phonon spectrum and thermal properties from given force constants (20 atoms): 3 s on 4 vCPUs (AMD EPYC).", "phonopy, phonon density of states from given force constants (20 atoms): 3 s on 4 vCPUs (AMD EPYC).", "phonopy, phonon dispersion from given force constants (20 atoms): 2 s on 4 vCPUs (AMD EPYC).", "Together these used 61 vCPU-hours."]}}